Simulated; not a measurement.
{"formula": "Er5S7", "space_group": "C2/m", "property": "orbital make-up of the electronic states", "method": {"name": "r²SCAN, with Löwdin's projections of the states", "program": "our DFT code", "known_error": "In our tests on 61 crystals, our DFT code and VASP agreed within 0.05 eV on a centre and 1 point on a share nine times in ten, but another choice of orbitals often changes a share by 10 to 60% of itself, and typically moves a centre by 0.1 eV, or by 0.3 for an early metal's d and 0.7 for a metal's p."}, "notes": ["Our DFT code projects the states on free atoms' orbitals, made orthogonal by Löwdin's method, and our own script averages over energy, so counts and shares are approximate.", "A shell's centre is the mean energy of the middle 80% of its filled states, over all its element's atoms, and its marks are the means around their 10% and 90% points. Its count includes its share of the bonds, so a formally empty shell has one too.", "Energies are from the Fermi level, and states are counted down to −17 eV. A shell may have gaps between its marks, so its centre is a mean and needn't be a level. Weight in a distant band can pull a mark far out, and the centre too.", "Densities of states are of both spins, and are converged to about 5%, except beside narrow peaks and in dips. Those at the Fermi level are averaged over about 0.1 eV, so beside a steep edge they take in its tail.", "The rest of the states lies in shells that aren't named, such as most elements' outer s, or in no orbital, as between the atoms. Most metals' empty p shells aren't projected on, so their neighbours' counts and shares take in part of that weight.", "The d shell of Er is wide enough to take in part of the neighbours' states, so its weight in the filled states and at the Fermi level can be too high.", "The remaining notes are on the crystal's structure and ground state.", "Er is calculated as trivalent, with its 4f electrons held in the core, so their moment and levels are left out. Its PAW file is pslibrary's, regenerated with an added f projector that was set by agreement with VASP."], "structure": {"cell": {"a": 12.677, "b": 3.757, "c": 11.484, "beta": 104.56}, "sites": [["Er", "2a", 0, 0, 0], ["Er", "4i", 0.1117, 0, 0.4215], ["Er", "4i", 0.2999, 0, 0.1873], ["S", "2d", 0, 0.5, 0.5], ["S", "4i", 0.0414, 0, 0.7851], ["S", "4i", 0.2591, 0, 0.6469], ["S", "4i", 0.3412, 0, 0.9485]], "relaxed_in": "r²SCAN", "starting_structure": "a calculated one from the Materials Project"}, "values": {"filled_shells": {"Er 5d": {"electrons_per_atom": 1.9, "centre_eV": null, "lower_mark_eV": null, "upper_mark_eV": -2.1}, "S 3p": {"electrons_per_atom": 4.7, "centre_eV": -4.59, "lower_mark_eV": -6.1, "upper_mark_eV": -3.2}}, "states_at_the_fermi_level_per_eV_per_atom": 0.11, "mean_states_per_eV_per_atom_in_ranges_from_the_fermi_level": {"−1.5 to 0 eV": 0.056, "−0.3 to 0 eV": 0.11, "0 to 0.3 eV": 0.18, "0 to 1.5 eV": 0.41}, "shares_at_the_fermi_level_percent": {"Er 5d": 83, "S 3p": 11, "the rest": 6}, "states_at_the_fermi_level_per_eV_per_atom_of_its_element": {"Er 5d": 0.22, "S 3p": 0.02}}, "ground_state": {"method": "r²SCAN", "program": "our DFT code", "energy_above_hull_meV_per_atom": 6, "magnetic_order_without_4f_moments": "none"}, "notes_on_the_results": {"notes": ["Part of Er 5d lies far down, among the s bands, which pull its lower mark down to −14.1 eV, and can pull its centre too, which comes out at −5.73 eV, so neither is given as a value.", "Within 1.5 eV of the Fermi level the density of states, per eV and atom and averaged over about 0.1 eV, is highest (0.70) at +1.40 eV. Unaveraged, it is under 0.002, as in a gap or a very light band, from about −2.38 to −1.13 eV."]}, "run_times": {"this_property": ["Our DFT code, r²SCAN single point with density of states (12 atoms, 400 k-points, 1,944-point k-mesh for the density of states): 65 s on 16 vCPUs (AMD EPYC)."]}}